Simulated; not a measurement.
{"formula": "MgCdS2", "space_group": "R3m", "property": "Seebeck coefficient against doping and temperature", "of": {"carriers": "holes"}, "method": {"name": "Boltzmann equation at a constant relaxation time, on HSE06's bands with spin–orbit coupling, as our own script fitted them to its levels and r²SCAN's", "program": "The DFT code and BoltzTraP2 26.3.1", "known_error": "In our only tests with gaps over 1 eV in r²SCAN, on three oxides and TiCoSb, whose gaps reach 2.2 eV, it fell short of all 14 measured coefficients, typically by a third."}, "notes": ["BoltzTraP2 interpolated the bands from 179 k-points that symmetry leaves distinct, and misses further points near the edges by about 1 meV.", "Each mass is that of one parabolic band with as many holes and the same conductivity or Seebeck coefficient.", "The values without an axis are for grains of all orientations side by side.", "While one sign of carrier conducts, the coefficient depends on how the relaxation time changes with energy, and not on its length. The second set of values has scattering in proportion to the density of states, which in doped crystals missed measurements by more, nearly always falling short, and sometimes had the wrong sign.", "Doping only moves the Fermi level in the static crystal's bands, which is crude at 10²¹ per cm³. Phonon drag and polarons are left out, and whether the crystal can be so doped or so heated isn't calculated.", "The remaining notes are on the crystal's structure and ground state.", "The gap in r²SCAN is typically 20 to 30% too narrow, by our tests."], "caution": "Some of these results are doubtful; see the notes after them.", "structure": {"cell": {"a": 4.082, "c": 19.971}, "sites": [["Mg", "3a", 0, 0, 0], ["Cd", "3a", 0, 0, 0.4981], ["S", "3a", 0, 0, 0.3707], ["S", "3a", 0, 0, 0.8775]], "relaxed_in": "r²SCAN", "starting_structure": "a calculated one from the Alexandria database"}, "values": {"net_doping_per_cm3": [1e+18, 1e+19, 1e+20, 1e+21], "seebeck_coefficient_microvolt_per_K": {"300 K": [578, 383, 204, 62], "600 K": [682, 484, 290, 116], "900 K": [737, 539, 342, 160]}, "seebeck_coefficient_with_scattering_by_density_of_states_microvolt_per_K": {"300 K": [469, 278, 126, 42], "600 K": [605, 408, 222, 80], "900 K": [672, 475, 282, 115]}, "seebeck_coefficient_by_axis_microvolt_per_K": {"a": {"300 K": [579, 384, 206, 62], "600 K": [682, 484, 290, 113], "900 K": [733, 535, 338, 154]}, "c": {"300 K": [563, 366, 183, 64], "600 K": [684, 486, 296, 168], "900 K": [788, 591, 398, 237]}}, "conductivity_over_relaxation_time_1e18_per_ohm_m_s": {"300 K": [0.027, 0.27, 2.6, 23], "600 K": [0.024, 0.24, 2.4, 21], "900 K": [0.022, 0.22, 2.2, 20]}, "conductivity_over_relaxation_time_by_axis_1e18_per_ohm_m_s": {"a": {"300 K": [0.038, 0.38, 3.6, 33], "600 K": [0.034, 0.34, 3.4, 30], "900 K": [0.031, 0.31, 3.1, 28]}, "c": {"300 K": [0.0054, 0.054, 0.5, 3.1], "600 K": [0.0043, 0.043, 0.42, 3.8], "900 K": [0.0045, 0.045, 0.45, 4.8]}}, "fermi_level_below_the_valence_band_top_eV": {"300 K": [-0.1, -0.04, 0.03, 0.17], "600 K": [-0.27, -0.15, -0.02, 0.15], "900 K": [-0.46, -0.28, -0.1, 0.13]}, "conductivity_mass_in_electron_masses": {"300 K": [1.0, 1.1, 1.1, 1.2], "600 K": [1.2, 1.2, 1.2, 1.3], "900 K": [1.3, 1.3, 1.3, 1.4]}, "seebeck_mass_in_electron_masses": {"300 K": [1.9, 2.0, 2.2, 2.1], "600 K": [2.2, 2.2, 2.2, 2.2], "900 K": [2.2, 2.2, 2.2, 2.2]}, "highest_power_factor_over_relaxation_time_1e10_W_per_m_K2_s": {"300 K": 13, "600 K": 31, "900 K": 52}, "doping_at_that_power_factor_per_cm3": {"300 K": 3e+20, "600 K": 6e+20, "900 K": 1e+21}, "seebeck_coefficient_at_that_power_factor_microvolt_per_K": {"300 K": 130, "600 K": 153, "900 K": 160}, "gap_of_these_bands_eV": 2.92}, "ground_state": {"method": "r²SCAN", "program": "dft", "energy_above_hull_meV_per_atom": 20, "magnetic_order": "none"}, "notes_on_the_results": {"notes": ["The bands are r²SCAN's, corrected by a fit to HSE06's own levels at 58 k-points. Near the edges the fit misses a point that is left out of it by about 2 meV, on average.", "The bands have a gap of 2.92 eV, against a gap of 2.41 eV in r²SCAN with spin–orbit coupling.", "Within 0.3 eV of their top, the valence bands have maxima at Γ (one valley), at Γ (one valley, 0.04 eV lower) and at Γ (one valley, 0.26 eV lower).", "The highest power factor is sought among the dopings of 10¹⁷ to 10²¹ per cm³ that give the coefficient the carriers' own sign, and leave the Fermi level within 0.5 eV of the gap. At 900 K it is still rising at one of those limits."]}, "run_times": {"this_property": ["r²SCAN+SOC single point with band energies, 5 runs (4 atoms, 108 k-points): from 9 s (bands at 10 k-points) to 26 s (bands at 84 k-points) on 4 vCPUs (AMD EPYC), summing to 77 s.", "Gaussian-process model of a hybrid's correction to the bands, 3 runs: 1 to 2 s each on 4 vCPUs (AMD EPYC), summing to 4 s.", "HSE06+SOC single point with band energies, 2 runs (4 atoms, 64 k-points, light settings): 55 s (bands at 20 k-points) and 62 s (bands at 28 k-points) on 16 vCPUs (AMD EPYC).", "BoltzTraP2, band interpolation and Boltzmann transport (4 atoms, 12 bands, 179 irreducible k-points): 7 s on 4 vCPUs (AMD EPYC).", "BoltzTraP2, band interpolation and search for valleys (4 atoms, 12 bands, 179 irreducible k-points): 4 s on 4 vCPUs (AMD EPYC).", "Together these used 37 vCPU-minutes."]}}